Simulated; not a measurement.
{"formula": "MgHgSe2", "space_group": "Cm", "property": "band gap under pressure", "method": {"name": "r²SCAN+rVV10, from cells of slightly less and more volume with the shape and atoms relaxed, at 0 K", "program": "dft", "known_error": "In our tests of r²SCAN on nine mostly stiff crystals without moments, the gap's dE/d ln V was on average 1.0 eV from the measured one and its dE/dP 7 meV per GPa, though a soft crystal's error per GPa can be many times that."}, "notes": ["The slopes leave out spin–orbit coupling, which can change them.", "The remaining notes are on the crystal's structure and ground state.", "Without spin–orbit coupling, a narrow gap in r²SCAN+rVV10 of a compound of Sb, Te, Hg or Tl can be too wide as well as too narrow."], "caution": "Some of these results are doubtful; see the notes after them.", "structure": {"cell": {"a": 7.422, "b": 3.966, "c": 7.361, "beta": 113.04}, "sites": [["Mg", "2a", 0, 0, 0], ["Hg", "2a", -0.0147, 0, 0.4928], ["Se", "2a", 0.2511, 0, 0.8348], ["Se", "2a", 0.625, 0, 0.2738]], "relaxed_in": "r²SCAN+rVV10", "starting_structure": "a calculated one from the Alexandria database"}, "values": {"gap_slope_with_pressure_meV_per_GPa": null, "gap_slope_with_log_volume_eV": null, "least_direct_gap_slope_with_log_volume_eV": null, "hydrostatic_bulk_modulus_GPa": 43.5}, "ground_state": {"method": "r²SCAN+rVV10", "program": "dft", "energy_above_hull_meV_per_atom": 58, "band_gap_eV": 1.14, "band_gap_with_spin_orbit_eV": 1.1, "magnetic_order": "none"}, "notes_on_the_results": {"notes": ["With 2% less and more volume (steps of 0.02 in ln V), and the shape and atoms relaxed, the pressure changes by +0.90 and −0.84 GPa, which is a bulk modulus of 43.5 GPa. Each 1% of volume changes a by 0.45%, b by 0.26% and c by 0.52%, and the angles too.", "The r²SCAN+rVV10 gap changes by +57 meV when squeezed and by −46 meV when stretched. Those make no single slope. The squeezed side alone gives a dE/d ln V of −2.83 eV and the stretched side −2.28, and neither counts as a result.", "The least direct gap changes by +70 meV when squeezed and by −58 meV when stretched. Those make no single slope. The squeezed side alone gives a dE/d ln V of −3.50 eV and the stretched side −2.88, and neither counts as a result.", "The remaining notes are on the crystal's structure and ground state.", "Another structure of this formula, one from Alexandria in space group Pmn2_1, lies 24 meV per atom below the crystal."]}, "run_times": {"this_property": ["r²SCAN+rVV10 relaxation in a fixed cell, 9 runs (4 atoms, 405 k-points): from 15 s to 24 s (both of those: 4 steps) on 16 vCPUs (Intel Xeon), summing to 3.0 min.", "r²SCAN+rVV10 single point with band energies, 3 runs (4 atoms, bands at 79 k-points): from 13 s (108 k-points) to 13 s (98 k-points) on 4 vCPUs (Intel Xeon), summing to 39 s.", "Together these used 51 vCPU-minutes."]}}